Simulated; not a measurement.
{"reaction": "Ti(NMe2)3(OtBu) → Ti(NMe2)3 + OtBu", "what": "Loss of OtBu from (tert-butoxo)tris(dimethylamido)titanium as a radical, in the gas", "ligands": {"NMe2": "dimethylamido", "OtBu": "tert-butoxo"}, "about": "Each species is calculated as one uncharged molecule in vacuum, in its lowest form found, whatever its form in a real solid, liquid or vapour. Molecules are chosen to fill series, and some have never been made.", "series": ["Loss of OtBu from M(NMe2)3(OtBu) as a radical, in the gas", "Loss of X from Ti(NMe2)3X as a radical, in the gas", "Loss of OtBu from Ti(OtBu)Z3 as a radical, in the gas"], "method": {"program": "The DFT code, in Gaussian basis sets, with all electrons and scalar relativity (X2C).", "structures": "Shapes, conformers and spins were searched with the learned potential OrbMol-v2. The lowest few of each spin were then relaxed in PBE0-D3(BJ), which also gave the harmonic vibrations. That used x2c-TZVPPall on C and H, and the energies' basis on other atoms.", "energies": "Single points on those structures, each with a search for lower electronic states, in x2c-TZVPPall (quadruple zeta from K on) with added diffuse functions, and with no counterpoise correction. Open shells are unrestricted, and so is a singlet where that lowers it. Each species has the spin that is lowest in ωB97M-V, which is the main method. ωB97M(2) is a double hybrid. Its second-order term can fail badly for a partly filled d shell, above all in the first row.", "CCSD(T)": "On restricted Hartree–Fock orbitals, in x2c-TZVPPall, plus MP2's change on going to x2c-QZVPPall with added diffuse functions. Hf to Hg instead have cc-pwCVTZ-PP and cc-pwCVQZ-PP, with core potentials. The valence is correlated, with any shells just under it, and the rest is frozen. It isn't extrapolated to a complete basis.", "thermal_terms": "An ideal gas at 1 bar, of rigid rotors with PBE0-D3(BJ)'s unscaled harmonic vibrations. The entropy of modes under about 100 cm⁻¹ is damped by Grimme's formula. Only one conformer counts, so entropies and free energies of floppy molecules are rough. All the methods share these terms, and the spin–orbit shift.", "charges_and_bond_orders": "Intrinsic charges and spin populations come from the DFT code's own form of intrinsic atomic orbitals, and bond orders are Wiberg–Mayer indices in similar orbitals.", "spin_orbit_coupling": "Only degenerate radicals' first-order lowering is counted, from their PBE0 orbitals, or for a free atom from the DFT code's built-in PBE atom."}, "check_against_measurements": "This reaction counts as unchecked, as the check had too few cases like it. On 30 measured transition metals' bond enthalpies (nearly all to F, Cl or methyl, and none of them to Zr or Hf), ωB97M-V is off by a mean of 18 kJ/mol (4.8%), and passes the marks that were set beforehand.", "check_of_the_search": "Of 139 random reactions that were searched again, with 2.5 times the effort and other random starts, 0 of 263 species and 2 of 32 saddles came out over 4 kJ/mol lower. The largest fall in a barrier was 41 kJ/mol (13%). The reaction enthalpies moved by a mean of 0.1 kJ/mol (0.04%). That leaves out 1 whose repeat hadn't ended.", "doubts": ["Some of these results are doubtful; see the notes after them."], "products_less_reactants": {"enthalpy_at_298_K_kJ_per_mol": {"ωB97M-V": 435.1, "PBE0-D3(BJ)": 430.6, "r²SCAN-D4": 445.1, "ωB97M(2)": 461.8, "CCSD(T)": 472.4}, "agreement": "The 5 values agree on its sign. They span 42 kJ/mol, or 10% of ωB97M-V's.", "its_parts_kJ_per_mol": {"ωB97M-V electronic energy": 445.2, "spin–orbit shift": -0.8, "PBE0-D3(BJ) zero-point energy": -9.7, "heating to 298 K": 0.4}, "PBE0-D3(BJ)_entropy_at_298_K_J_per_mol_K": 176, "ωB97M-V_Gibbs_energy_at_1_bar_kJ_per_mol": {"298 K": 383, "500 K": 344, "700 K": 305}, "D3(BJ)_dispersion's_part_of_PBE0's_value_kJ_per_mol": 25.1}, "the_broken_bond_in_PBE0-D3(BJ)": {"ligand": "OtBu", "distances_Å": {"Ti–O": 1.802}, "bond_order": 0.92, "relaxed_force_constant_N_per_m": 335, "ligand's_intrinsic_charge_e": -0.4, "ligand's_Bader_charge_e": -0.62, "electronic_energy_to_part_the_unrelaxed_fragments_kJ_per_mol": 481, "their_relaxation_afterwards_kJ_per_mol": {"the rest": -35, "the ligand": -5}}, "ceilings_on_the_rate": {"method": "A rough ceiling, as no path was searched: the equilibrium constant, times the rate at which the two products would rejoin if every collision of hard spheres 5 Å across did so, and at most kT/h. A barrier to rejoining, a change of spin or the need to line up makes the real rate lower, perhaps by powers of ten. It's the forward rate alone, in the high-pressure limit, so a small molecule at a reactor's pressure can be far slower, and a surface far faster. The rates aren't checked against measurements, and an error of 10 kJ/mol changes one 8-fold at 300 °C. The methods share their entropies, whose error can be tenfold too, and isn't in the spread.", "200 °C": {"log10_of_the_rate_per_s": {"ωB97M-V": -28.8, "PBE0-D3(BJ)": -28.3, "r²SCAN-D4": -29.9, "ωB97M(2)": -31.8, "CCSD(T)": -32.9}, "spread_across_methods_in_powers_of_ten": 4.6, "in_ωB97M-V": {"set_by": "the products' parting", "ΔH_kJ_per_mol": 434, "log10_of_the_prefactor_of_exp(−ΔH/RT)_per_s": 19.0}}, "300 °C": {"log10_of_the_rate_per_s": {"ωB97M-V": -20.4, "PBE0-D3(BJ)": -20.0, "r²SCAN-D4": -21.3, "ωB97M(2)": -22.8, "CCSD(T)": -23.8}, "spread_across_methods_in_powers_of_ten": 3.8, "in_ωB97M-V": {"set_by": "the products' parting", "ΔH_kJ_per_mol": 432, "log10_of_the_prefactor_of_exp(−ΔH/RT)_per_s": 19.0}}, "400 °C": {"log10_of_the_rate_per_s": {"ωB97M-V": -14.4, "PBE0-D3(BJ)": -14.1, "r²SCAN-D4": -15.2, "ωB97M(2)": -16.5, "CCSD(T)": -17.3}, "spread_across_methods_in_powers_of_ten": 3.2, "in_ωB97M-V": {"set_by": "the products' parting", "ΔH_kJ_per_mol": 431, "log10_of_the_prefactor_of_exp(−ΔH/RT)_per_s": 19.0}}}, "species": [{"species": "Ti(NMe2)3(OtBu)", "name": "(tert-butoxo)tris(dimethylamido)titanium", "formula": "C10H27N3OTi", "spin": "singlet", "starts_relaxed": {"by the learned potential": 40, "by DFT, until clearly higher": 2}, "in_PBE0-D3(BJ)": {"bonds_to_the_centre": [{"ligand": "NMe2", "count": 3, "distances_Å": {"Ti–N": 1.894}, "bond_order": 0.99, "relaxed_force_constant_N_per_m": 316, "ligand's_intrinsic_charge_e": -0.31}, {"ligand": "OtBu", "count": 1, "distances_Å": {"Ti–O": 1.802}, "bond_order": 0.92, "relaxed_force_constant_N_per_m": 335, "ligand's_intrinsic_charge_e": -0.4}], "angles_degrees": {"N–Ti–N": [106, 107, 108], "N–Ti–O": [111, 113]}, "centre's_charge_e": {"intrinsic": 1.35, "Bader": 2.16}, "dipole_moment_D": 0.46, "highest_filled_level_eV": -5.86, "orbital_gap_eV": 5.52, "zero_point_energy_kJ_per_mol": 971.8, "entropy_at_298_K_J_per_mol_K": 664, "strongest_harmonic_infrared_bands_[cm⁻¹,km/mol]": [[995, 404], [1074, 300], [1232, 350], [2967, 701], [3000, 273]], "atoms_Å": "Ti 0.000 0.000 0.000; C -0.023 -0.959 -2.717; N 0.490 -1.190 -1.390; C 1.398 -2.303 -1.333; H -0.585 -1.828 -3.088; H -0.699 -0.101 -2.728; H 0.782 -0.757 -3.437; H 1.780 -2.432 -0.320; H 2.256 -2.162 -2.007; H 0.904 -3.239 -1.633; C 1.057 -1.046 2.610; N 1.216 -0.225 1.440; C 2.449 0.522 1.449; H 1.091 -0.448 3.532; H 1.856 -1.799 2.687; H 0.102 -1.572 2.581; H 3.325 -0.143 1.464; H 2.526 1.153 0.561; H 2.520 1.176 2.331; C -2.324 0.209 1.630; N -1.699 -0.586 0.603; C -2.525 -1.675 0.162; H -1.669 1.027 1.944; H -2.547 -0.391 2.525; H -3.271 0.652 1.289; H -2.015 -2.246 -0.614; H -3.483 -1.320 -0.246; H -2.762 -2.360 0.989; C -2.004 2.768 -1.366; C -0.552 2.952 -0.941; C -0.464 3.883 0.262; C 0.276 3.497 -2.097; O -0.020 1.707 -0.576; H -2.585 2.342 -0.546; H -2.065 2.088 -2.218; H -2.453 3.720 -1.653; H 0.573 3.976 0.588; H -0.844 4.877 0.019; H -1.051 3.483 1.092; H 0.235 2.810 -2.944; H 1.318 3.607 -1.794; H -0.096 4.471 -2.422"}}, {"species": "Ti(NMe2)3", "name": "tris(dimethylamido)titanium", "formula": "C6H18N3Ti", "spin": "doublet", "⟨S²⟩_in_ωB97M-V": 0.754, "starts_relaxed": {"by the learned potential": 32, "by DFT, until clearly higher": 1}, "in_PBE0-D3(BJ)": {"bonds_to_the_centre": [{"ligand": "NMe2", "count": 3, "distances_Å": {"Ti–N": 1.912}, "bond_order": 0.94, "relaxed_force_constant_N_per_m": 294, "ligand's_intrinsic_charge_e": -0.37}], "angles_degrees": {"N–Ti–N": [120]}, "centre's_charge_e": {"intrinsic": 1.12, "Bader": 1.73}, "centre's_intrinsic_spin_population": 1.11, "dipole_moment_D": 0.0, "highest_filled_level_eV": -4.65, "orbital_gap_eV": 4.0, "zero_point_energy_kJ_per_mol": 640.9, "entropy_at_298_K_J_per_mol_K": 517, "strongest_harmonic_infrared_bands_[cm⁻¹,km/mol]": [[599, 210], [991, 456], [1292, 172], [2966, 762], [3002, 274]], "atoms_Å": "Ti 0.000 0.000 0.000; C 2.470 1.646 0.042; N 1.031 1.610 0.056; C 0.455 2.928 0.118; H 2.889 0.636 0.031; H 2.859 2.181 -0.837; H 2.869 2.151 0.934; H 0.750 3.463 1.033; H -0.637 2.882 0.096; H 0.770 3.545 -0.736; C -2.789 -0.985 0.243; N -1.807 -0.005 0.630; C -2.342 0.972 1.542; H -2.372 -1.697 -0.473; H -3.659 -0.514 -0.237; H -3.162 -1.555 1.107; H -2.731 0.500 2.455; H -1.574 1.685 1.849; H -3.170 1.542 1.092; C 1.922 -1.640 -1.560; N 0.781 -1.607 -0.683; C 0.298 -2.927 -0.370; H 1.687 -2.147 -2.507; H 2.773 -2.170 -1.108; H 2.254 -0.629 -1.811; H -0.545 -2.882 0.324; H -0.036 -3.466 -1.269; H 1.077 -3.539 0.106"}}, {"species": "OtBu", "name": "tert-butoxyl radical", "formula": "C4H9O", "smiles": "CC(C)(C)[O]", "spin": "doublet", "⟨S²⟩_in_ωB97M-V": 0.754}], "notes_on_the_results": {"doubts": ["ωB97M-V's reaction energy is 37 kJ/mol below CCSD(T)'s 483 (both electronic), so the main value is unsure."]}, "run_times": ["search over shapes, conformers and spins, with the learned potential OrbMol-v2, 3 runs (14 to 42 atoms): 17 to 570 s each on 4 vCPUs (AMD EPYC, Intel Xeon).", "PBE0-D3(BJ) relaxations and vibrations, in the DFT code, 2 runs (28 to 42 atoms): 239 to 774 s each on 16 vCPUs (AMD EPYC).", "single points in four functionals, with PBE0's charges and bond orders, in the DFT code, 2 runs (28 to 42 atoms): 211 to 428 s each on 16 vCPUs (AMD EPYC).", "PBE0-D3(BJ) relaxations and vibrations, in the DFT code (14 atoms): 50 s on 4 vCPUs (AMD EPYC).", "single points in four functionals, with PBE0's charges and bond orders, in the DFT code (14 atoms): 85 s on 4 vCPUs (AMD EPYC).", "CCSD(T) in a triple-zeta basis, and MP2 in a quadruple-zeta one, in the DFT code, 2 runs (28 to 42 atoms): 116 to 160 s each on one H200.", "CCSD(T) in a triple-zeta basis, and MP2 in a quadruple-zeta one, in the DFT code (14 atoms): 158 s on 16 vCPUs (AMD EPYC).", "PBE0-D3(BJ) single points of the two unrelaxed fragments, in the DFT code (28 atoms): 17 s on 16 vCPUs (AMD EPYC)."]}